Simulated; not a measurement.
{"formula": "C16H6O10V2", "space_group": "I4_122", "property": "piezoelectric response", "method": {"name": "r²SCAN+U+rVV10 (U = 1 eV on V), from the Berry phases and stresses of strained cells, the Born charges and the vibrations at Γ, at 0 K", "program": "dft", "known_error": "In our tests of r²SCAN on three crystals like wurtzite, d₃₃ was 2 to 20% from the measured one, and a soft crystal's coefficients, or those whose electrons' and atoms' parts largely cancel, can be much further off; none of those tests was on a magnet or was in r²SCAN+U+rVV10."}, "notes": ["The remaining notes are on the crystal's structure and ground state.", "Without a U, the gap in r²SCAN+rVV10 of a compound with moments on an open d shell can be several times too narrow.", "r²SCAN+rVV10 can choose the wrong magnetic order, or give one to a crystal that really has none."], "caution": "The crystal's structure or ground state is in some doubt; see the notes after the results.", "structure": {"cell": {"a": 15.008, "c": 11.866}, "sites": [["V", "8e", 0.1983, 0.8017, 0], ["H", "8c", 0, 0, 0.1098], ["H", "16g", 0.0707, 0.6245, 0.8288], ["C", "8c", 0, 0, 0.201], ["C", "8c", 0, 0, 0.4381], ["C", "16g", 0.0402, 0.5689, 0.8721], ["C", "16g", 0.0422, 0.5677, 0.9893], ["C", "16g", 0.0924, 0.6391, 0.0481], ["O", "8f", 0.7594, 0.25, 0.125], ["O", "16g", 0.1044, 0.711, -0.0062], ["O", "16g", 0.12, 0.6232, 0.146]], "relaxed_in": "r²SCAN+rVV10", "starting_structure": "a measured one from the Crystallography Open Database"}, "values": {"largest_longitudinal_e_C_per_m2": null, "largest_longitudinal_d_pC_per_N": null, "largest_shear_d_pC_per_N": null, "size_of_hydrostatic_d_pC_per_N": null, "largest_longitudinal_g_mV_m_per_N": null, "largest_thickness_coupling_k2_percent": null, "largest_shear_thickness_coupling_k2_percent": null, "largest_clamped_film_e31f_C_per_m2": null, "largest_harvesting_figure_GPa": null, "e_C_per_m2": null, "d_pC_per_N": null}, "ground_state": {"method": "r²SCAN+rVV10", "program": "dft", "energy_above_hull_meV_per_atom": 181, "magnetic_order": "ferromagnetic", "kind_of_order_is_decided_in_this_method": false}, "notes_on_the_results": {"notes": ["For one entry of the Born tensor of the site O1, r²SCAN+U+rVV10, on its own structure, gives −13.57 e and HSE06 gives −9.88 e. So large a difference is rare in our runs, and either calculation's Born charges may be far off, as may any figure that rests on them.", "No reliable coefficients were found. In r²SCAN+rVV10 the gap is under 0.3 eV, so the crystal was relaxed again in r²SCAN+U+rVV10, with a U of 1 eV on V. These results are for that crystal, and the structure that is given is the one from which it began. The new cell is 0.2% larger, and its gap on the k-mesh is 0.72 eV. A vibration at Γ is imaginary, at 819i cm⁻¹, so in r²SCAN+U+rVV10 the crystal would distort, unless zero-point motion or heat holds it. The response to a strain is given only at a minimum. That vibration's kinetic energy is 74% O and 25% V. Moving the atoms along the vibration at 819i cm⁻¹ would lower the space group to I4_1.", "The remaining notes are on the crystal's structure and ground state.", "The magnetic order is undecided, since the lowest states are too close to rank with confidence."]}, "run_times": {"this_property": ["r²SCAN+U+rVV10 single point, 3 runs (68 atoms, spin-polarised): from 29 s (2×2×2 k-mesh) to 48 s (32 k-points) on 16 vCPUs (Intel Xeon), summing to 1.8 min.", "r²SCAN+U+rVV10 search for the lowest filling of the orbitals (68 atoms, 3 k-points, spin-polarised, light settings): 3.5 min on 16 vCPUs (Intel Xeon).", "r²SCAN+U+rVV10 relaxation (68 atoms, 3×3×3 k-mesh, spin-polarised, 5 steps): 54 s on 16 vCPUs (Intel Xeon).", "r²SCAN+U+rVV10 single point with band energies, 2 runs (68 atoms, 32 k-points, spin-polarised): 93 s (bands at 6 k-points) and 2.1 min (bands at 25 k-points) on 16 vCPUs (Intel Xeon).", "r²SCAN+U+rVV10 finite-difference Γ-point phonons with their ground state (68 atoms, 32 k-points, spin-polarised): 2.1 h on 16 vCPUs (Intel Xeon).", "r²SCAN+U+rVV10 single point with Berry-phase polarisation, 52 runs (68 atoms, 4×4×4 k-mesh, spin-polarised): 2.4 to 19 min each on 16 vCPUs (Intel Xeon), summing to 5.2 h.", "HSE06 single point (68 atoms, 2×2×2 k-mesh, spin-polarised): 36 min on 16 vCPUs (Intel Xeon).", "HSE06 DFPT permittivity and Born charges with their ground state (68 atoms, 2×2×2 k-mesh, further k-points of its own for the field's response, spin-polarised): 16 min on 32 vCPUs (Intel Xeon).", "Together these used 137 vCPU-hours."]}}